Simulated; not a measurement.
{"formula": "K2InPuBr6", "space_group": "P2_1/c", "property": "effective masses", "method": {"name": "r²SCAN+rVV10 without spin–orbit coupling or phonons, as the bare bands' conductivity masses, averaged over each edge's carriers at 300 K", "program": "The DFT code and BoltzTraP2 26.3.1"}, "notes": ["A carrier's mass is the harmonic mean over directions.", "The distance to the next band is the least at one k-point, among the states within 0.1 eV of the edge.", "A density-of-states mass is that of one band with both spins which would hold as many carriers.", "The moments are held in their order, which a real crystal may have lost at 300 K. Another order, even of nearly the same energy, can halve or double a heavy mass.", "Values are capped at 50 mₑ. A heavier mass is only rough, and the interpolation's noise can make it far too light.", "In reality an actinide's 5f bands are much changed by spin–orbit coupling and by correlation, which are left out, so the figures for any edge that is made of them are only a rough guide.", "Coordinates of k are in the reciprocal axes of the conventional cell.", "The remaining notes are on the crystal's structure and ground state.", "A partly filled 5f shell has several states in r²SCAN, and a calculation can end in one that is up to 0.1 eV per atom above the lowest, with another gap and another ranking of the magnetic orders.", "r²SCAN puts the filled 5f levels of plutonium too high and the empty ones too low, so the real gap may be much wider than r²SCAN's, as it was by 1.5 to 2 eV in our tests of three dioxides.", "With spin–orbit coupling a gap in r²SCAN+rVV10 is usually too narrow, so it needn't be nearer the real one than the gap without.", "r²SCAN+rVV10 can choose the wrong magnetic order, or give one to a crystal that really has none."], "caution": "Some of these results are doubtful; see the notes after them.", "values": {"electron_mass_mₑ": 15, "electron_masses_by_direction_mₑ": {"along b": 10, "at 2° from a": 10, "at 2° from the normal to the ab plane": "over 50"}, "electron_density_of_states_mass_mₑ": 8.5, "effective_density_of_conduction_states_at_300_K_per_cm3": 6.2e+20, "conduction_bottom_at": "zone-boundary point k = (0.5, 0.5, −0.5)", "distance_to_the_next_conduction_band_of_its_spin_eV": 0.0, "distance_to_the_conduction_bottom_of_the_other_spin_eV": 1.64, "hole_mass_mₑ": "over 50", "hole_masses_by_direction_mₑ": {"at 2° from the normal to the bc plane": "over 50", "across that direction": "over 50"}, "hole_density_of_states_mass_mₑ": 17, "effective_density_of_valence_states_at_300_K_per_cm3": 1.8e+21, "valence_top_at": "zone-boundary point k = (0.5, 0, 0)", "distance_to_the_next_valence_band_of_its_spin_eV": 0.0, "distance_to_the_valence_top_of_the_other_spin_eV": 0.49}, "structure": {"cell": {"a": 7.532, "b": 8.497, "c": 12.897, "beta": 121.52}, "sites": [["K", "4e", 0.1984, 0.0994, 0.7438], ["In", "2a", 0, 0, 0], ["Pu", "2d", 0.5, 0, 0.5], ["Br", "4e", 0.1256, 0.1681, 0.4404], ["Br", "4e", 0.2729, 0.7087, 0.4231], ["Br", "4e", 0.4134, 0.0616, 0.2599]], "relaxed_in": "r²SCAN+rVV10", "starting_structure": "a calculated one from the Alexandria database"}, "ground_state": {"method": "r²SCAN+rVV10", "program": "dft", "energy_above_hull_meV_per_atom": 51, "magnetic_order": "ferromagnetic", "kind_of_order_is_decided_in_this_method": false}, "notes_on_the_results": {"notes": ["Electrons, whose edge lies at the zone-boundary point k = (0.5, 0.5, −0.5): 10.3 mₑ along b, 10.4 at 2° from a and 73 at 2° from the normal to the ab plane, with a harmonic mean of 14.5. Their density-of-states mass, that of one band with both spins which would hold as many carriers as all their valleys do, is 8.47 mₑ. Two bands of one spin meet at the edge, to within 5 meV. The other spin's edge lies about 1.64 eV higher.", "Holes, whose edge lies at the zone-boundary point k = (0.5, 0, 0): 210 mₑ at 2° from the normal to the bc plane and 170 across that direction, with a harmonic mean of 180. Their density-of-states mass, that of one band with both spins which would hold as many carriers as all their valleys do, is 17.1 mₑ. At the edge's own wavevector, the next band of its spin lies 0.01 eV lower. Among the states within 0.1 eV of the edge, that vertical distance falls to zero. The other spin's edge lies about 0.49 eV lower.", "HSE06 puts the conduction bottom at Γ, so the electrons' masses may differ from these.", "HSE06 puts the valence top at zone-boundary point k = (0, 0.5, 0.5), so the holes' masses may differ from these.", "The gap of these bands, 1.05 eV, is well under HSE06's, 2.60, so their edges may be other states than the real ones, or have other shapes.", "The remaining notes are on the crystal's structure and ground state.", "The ground state's moments on plutonium are the spins alone, without the orbital moments that spin–orbit coupling brings. The real moments on plutonium, and their order, may be quite different, or they may vanish.", "The magnetic order is undecided, since the lowest states are too close to rank with confidence.", "The gap depends on the order: in r²SCAN+rVV10 and on the same k-points, another state, with opposed spins and no net moment, has a gap that is 0.06 eV wider.", "The magnetic order is in doubt, since the runs that ranked the orders may have filled the orbitals differently."], "on_the_method": {"known_error": "We have no test on magnets or on bands as narrow as its electrons' and holes', whose masses depend strongly on the functional, and whose real carriers often hop as small polarons."}}, "run_times": {"this_property": ["r²SCAN+rVV10 single point with band energies, 5 runs (20 atoms, 64 k-points, spin-polarised): from 11 min (bands at 28 k-points) to 17 min (bands at 320 k-points) on 16 vCPUs (Intel Xeon), summing to 71 min.", "BoltzTraP2, band interpolation and Boltzmann transport (20 atoms, 13 bands, 257 irreducible k-points): 5 s on 4 vCPUs (AMD EPYC).", "Together these used 19 vCPU-hours."]}}